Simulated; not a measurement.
{"formula": "AlN", "space_group": "P6_3mc", "property": "a dopant's or impurity's charge states, levels and formation energy", "of": {"defect": "Ru on Al's site"}, "series": ["Guests on Al's site in AlN (P6_3mc)", "Ru on Al's site in different crystals"], "results": {"r²SCAN": {"method": {"name": "r²SCAN supercell at one k-point, searched from several starting structures in PBEsol, corrected for its size, and set against HSE06's band edges, with the energies of the states that are stable or nearly so from a larger supercell of 156 atoms", "program": "VASP 6.6.1 for the supercells and the alignment of the band edges, and our DFT code for the host's permittivities, gap in HSE06 and competing phases, with our own scripts for the search, the relaxations and the size correction", "known_error": "As it's run here, against 33 measured levels of 4d and 5d metals on a site (21 in Si or Ge), this method was 0.18 eV off on average, or 14% of the gap (35% at worst), and mostly too high, where guessing mid-gap is 26% off. Any that it didn't find in the gap (5) count as at its edge. That passed our mark. The tests of the method as it's run here weren't blind: the calculation, and our rules for which values count, were refined after results on those cases had been seen, though nothing was fitted to them. Formation energies were checked only for 8 interstitial 3d metals in Si, and were 0.43 eV (16%) from measured ones on average, and mostly too low.", "formation_energies": "They are VASP's, all lowered by 0.09 eV, which is our DFT code's difference from it on single points at a charge of +1, each with its own elements. That is because VASP's PAW files here are lighter."}, "values": {"host_band_gap_in_HSE06_eV": 5.6, "stable_charges": [3, 2, 1, 0, -1, -2, -3], "transition_levels": [{"charges": "+3/+2", "above_valence_band_eV": 0.31, "below_conduction_band_eV": 5.29}, {"charges": "+2/+1", "above_valence_band_eV": 1.08, "below_conduction_band_eV": 4.51}, {"charges": "+1/0", "above_valence_band_eV": 2.93, "below_conduction_band_eV": 2.66}, {"charges": "0/-1", "above_valence_band_eV": 3.66, "below_conduction_band_eV": 1.94}, {"charges": "-1/-2", "above_valence_band_eV": 4.41, "below_conduction_band_eV": 1.19}, {"charges": "-2/-3", "above_valence_band_eV": 5.53, "below_conduction_band_eV": 0.07}], "formation_energy_with_fermi_level_at_valence_band_top_eV": {"+3": 0.27, "+2": 0.58, "+1": 1.66, "0": 4.6, "-1": 8.26, "-2": 12.66, "-3": 18.2, "-4": 24.4}, "formation_energy_with_fermi_level_in_mid_gap_eV": 4.46, "growth_for_these_energies": {"favours_the_defect": "most", "chemical_potentials_from_elements_at_0_K_eV": {"Ru": 0.0, "Al": -2.23}, "in_equilibrium_with": ["N₂ gas at 1000 K and 1 bar", "elemental Ru"]}, "unpaired_electrons": {"+3": 2, "+2": 1, "+1": 0, "0": 1, "-1": null, "-2": 3, "-3": 2}, "capture_of_a_carrier": {"charge_before": 0, "captures": "hole", "zero_phonon_line_eV": 2.93, "relaxation_energy_eV": 0.71, "mean_phonon_energy_meV": 79, "huang_rhys_factor": 9.1, "classical_barrier_to_nonradiative_capture_eV": 1.72, "emission_peak_if_radiative_eV": 2.22, "emission_width_at_300_K_eV": 0.59}}, "bader_charges": {"method": "Bader's partition of r²SCAN's density in our DFT code, on VASP's structures and spins, in units of e. They are usually much smaller than formal charges.", "by_the_cell's_charge": {"+3": {"guest": 1.65, "atom_that_it_replaces": 2.5, "nearest_neighbours": [{"element": "N", "count": 4, "mean_charge": -1.76, "in_the_perfect_crystal": -2.5}]}, "+2": {"guest": 1.47, "atom_that_it_replaces": 2.5, "nearest_neighbours": [{"element": "N", "count": 4, "mean_charge": -1.89, "in_the_perfect_crystal": -2.5}]}, "+1": {"guest": 1.25, "atom_that_it_replaces": 2.5, "nearest_neighbours": [{"element": "N", "count": 4, "mean_charge": -2.02, "in_the_perfect_crystal": -2.5}]}, "0": {"guest": 1.02, "atom_that_it_replaces": 2.5, "nearest_neighbours": [{"element": "N", "count": 4, "mean_charge": -2.15, "in_the_perfect_crystal": -2.5}]}, "−1": {"guest": 0.73, "atom_that_it_replaces": 2.5, "nearest_neighbours": [{"element": "N", "count": 4, "mean_charge": -2.26, "in_the_perfect_crystal": -2.5}]}, "−2": {"guest": 0.33, "atom_that_it_replaces": 2.5, "nearest_neighbours": [{"element": "N", "count": 4, "mean_charge": -2.34, "in_the_perfect_crystal": -2.5}]}, "−3": {"guest": -0.24, "atom_that_it_replaces": 2.5, "nearest_neighbours": [{"element": "N", "count": 4, "mean_charge": -2.37, "in_the_perfect_crystal": -2.5}]}}}, "second_code": {"method": "Our DFT code repeated the stable states in r²SCAN as single points on VASP's structures and spins, with its own PAW files and its own energies of the elements. It then searched each for a lower electronic state, with the spin free and the atoms held. The structures, the band edges, any change in a larger supercell and any hydrogen-like estimate are taken from the first calculation, so those aren't checked.", "levels_above_valence_band": {"(+3/+2)": {"VASP_eV": 0.31, "dft_eV": 0.35, "difference_as_percent_of_the_gap": 0.7}, "(+2/+1)": {"VASP_eV": 1.08, "dft_eV": 1.14, "difference_as_percent_of_the_gap": 0.9}, "(+1/0)": {"VASP_eV": 2.93, "dft_eV": 2.95, "difference_as_percent_of_the_gap": 0.3}, "(0/−1)": {"VASP_eV": 3.66, "dft_eV": 3.65, "difference_as_percent_of_the_gap": -0.2}, "(−1/−2)": {"VASP_eV": 4.41, "dft_eV": 4.38, "difference_as_percent_of_the_gap": -0.4}, "(−2/−3)": {"VASP_eV": 5.53, "dft_eV": 5.52, "difference_as_percent_of_the_gap": -0.2}}, "formation_energy_from_the_elements_in_mid_gap": {"VASP_eV": 6.78, "dft_eV": 6.69, "difference_as_percent": -1.3}, "search_by_charge": {"+3": "It found no state more than 0.05 eV lower.", "+2": "It found no state more than 0.05 eV lower.", "+1": "It found no state more than 0.05 eV lower.", "0": "It found no state more than 0.05 eV lower.", "−1": "It found no state more than 0.05 eV lower.", "−2": "It found no state more than 0.05 eV lower.", "−3": "It found no state more than 0.05 eV lower."}}, "g0w0": {"method": "Our DFT code ran G₀W₀ from r²SCAN, without spin–orbit coupling, on the host's own cell, with a k-mesh of 5×5×3, and on the defect's closed shells, with the supercell's 64 sites and one k-point. A closed shell's quasiparticle gives the level with the atoms held, and our own code corrects that for the cell's size, taking its charge as a point. VASP's energy of the relaxation that follows is added where an electron leaves, and subtracted where one arrives. A level that takes several electrons at once is the mean of its steps. These levels weren't converged in the cell's size or checked against measurements, and a d or f level can depend strongly on the functional from which G₀W₀ starts.", "host's_gap_eV": 6.4, "levels": {"(+2/+1)": {"r²SCAN's_level_as_percent_of_HSE06's_gap": 19, "G₀W₀'s_level_above_its_valence_band_eV": 1.32, "as_percent_of_its_gap": 21, "steps": [{"from_charge": 1, "to_charge": 2, "G₀W₀'s_level_with_the_atoms_held_eV": 0.76, "r²SCAN's_relaxation_energy_eV": 0.52, "change_in_a_larger_supercell_eV": 0.05}]}, "(+1/0)": {"r²SCAN's_level_as_percent_of_HSE06's_gap": 52, "G₀W₀'s_level_above_its_valence_band_eV": 3.16, "as_percent_of_its_gap": 49, "steps": [{"from_charge": 1, "to_charge": 0, "G₀W₀'s_level_with_the_atoms_held_eV": 3.82, "r²SCAN's_relaxation_energy_eV": 0.67, "change_in_a_larger_supercell_eV": 0.01}]}}}}, "HSE06": {"method": {"name": "HSE06 supercell at one k-point, with the atoms relaxed from where r²SCAN left them after a search in PBEsol, and also from where the other hybrid did, and corrected for its size, with r²SCAN's changes of energy in a larger supercell of 156 atoms", "program": "Our DFT code, after the semilocal runs in VASP 6.6.1, with our own scripts for the search, the relaxations and the size correction", "known_error": "As it's run here, against 33 measured levels of 4d and 5d metals on a site (21 in Si or Ge), this method was 0.12 eV off on average, or 10% of the gap (32% at worst), and mostly too high, where guessing mid-gap is 26% off. Any that it didn't find in the gap (6) count as at its edge. That passed our mark. The tests of the method as it's run here weren't blind: the calculation, and our rules for which values count, were refined after results on those cases had been seen, though nothing was fitted to them."}, "values": {"host_band_gap_eV": 5.6, "stable_charges": [2, 1, 0, -1, -2, -3], "transition_levels": [{"charges": "+2/+1", "above_valence_band_eV": 0.83, "below_conduction_band_eV": 4.77}, {"charges": "+1/0", "above_valence_band_eV": 2.77, "below_conduction_band_eV": 2.83}, {"charges": "0/-1", "above_valence_band_eV": 3.44, "below_conduction_band_eV": 2.15}, {"charges": "-1/-2", "above_valence_band_eV": 4.33, "below_conduction_band_eV": 1.26}, {"charges": "-2/-3", "above_valence_band_eV": 5.57, "below_conduction_band_eV": 0.03}], "capture_of_a_carrier": {"charge_before": 1, "captures": "electron", "zero_phonon_line_eV": 2.83, "relaxation_energy_eV": 0.77, "mean_phonon_energy_meV": 91, "huang_rhys_factor": 8.5, "classical_barrier_to_nonradiative_capture_eV": 1.39, "emission_peak_if_radiative_eV": 2.06, "emission_width_at_300_K_eV": 0.64}}}, "DD-RSH-CAM": {"method": {"name": "DD-RSH-CAM supercell at one k-point, with the atoms relaxed from where r²SCAN left them after a search in PBEsol, and corrected for its size, with r²SCAN's changes of energy in a larger supercell of 156 atoms", "program": "Our DFT code, after the semilocal runs in VASP 6.6.1, with our own scripts for the search, the relaxations and the size correction", "known_error": "As it's run here, against 31 measured levels of 4d and 5d metals on a site (21 in Si or Ge), this method was 0.17 eV off on average, or 13% of the gap (32% at worst), and mostly too high, where guessing mid-gap is 25% off. Any that it didn't find in the gap (6) count as at its edge. That passed our mark. It gave no value for 2 more. The tests of the method as it's run here weren't blind: the calculation, and our rules for which values count, were refined after results on those cases had been seen, though nothing was fitted to them."}, "values": {"host_band_gap_eV": 6.4, "stable_charges": [3, 2, 1, 0, -1, -2], "transition_levels": [{"charges": "+3/+2", "above_valence_band_eV": 0.41, "below_conduction_band_eV": 5.98}, {"charges": "+2/+1", "above_valence_band_eV": 1.25, "below_conduction_band_eV": 5.15}, {"charges": "+1/0", "above_valence_band_eV": 3.23, "below_conduction_band_eV": 3.17}, {"charges": "0/-1", "above_valence_band_eV": 3.7, "below_conduction_band_eV": 2.7}, {"charges": "-1/-2", "above_valence_band_eV": 5.0, "below_conduction_band_eV": 1.39}], "capture_of_a_carrier": {"charge_before": 0, "captures": "hole", "zero_phonon_line_eV": 3.23, "relaxation_energy_eV": 0.8, "mean_phonon_energy_meV": 83, "huang_rhys_factor": 9.6, "classical_barrier_to_nonradiative_capture_eV": 1.84, "emission_peak_if_radiative_eV": 2.43, "emission_width_at_300_K_eV": 0.63}}}}, "agreement": "The functionals r²SCAN, HSE06 and DD-RSH-CAM agree that this defect can turn positive (a donor level) or negative (an acceptor level), but not on its charges: in r²SCAN it is stable at a charge of +3, +2, +1, 0, −1, −2 and −3; in HSE06 at +2, +1, 0, −1, −2 and −3; in DD-RSH-CAM at +3, +2, +1, 0, −1 and −2. A level counts here however deep it is, and needn't dope the crystal. Of the levels that can be compared, (0/−1) differs most: r²SCAN, HSE06 and DD-RSH-CAM put it 65%, 61% and 58% of the way up their gaps, and differ by 7% of the gap. These results aren't independent: the hybrids start from r²SCAN's structures and spins, or from each other's, and try no other charge, and r²SCAN takes HSE06's band edges. At a charge of −1 the two hybrids ended in different structures. Each tried the other's only where its notes say so, and no value of r²SCAN's comes from either. At a charge of −1 their spins differ, with a net moment of 2 μB in r²SCAN, 2 μB in HSE06 and 4 μB in DD-RSH-CAM.", "formation_energy_from_the_elements_in_mid_gap": {"about": "The guest comes from its element at 0 K, and any atom that it replaces returns to its own, so no compound limits their chemical potentials. The Fermi level is in the middle of HSE06's gap, and each method has its own lowest charge there. The elements have r²SCAN's structures and magnetic orders in each method, but for weak moments and moves worth under 0.05 eV, and any change that r²SCAN found in a larger supercell is added in each. Unless it's noted otherwise, the r²SCAN and rev-vdW-DF2 values are VASP's, shifted by our DFT code's difference from it on single points in r²SCAN. The HSE06 value comes from the same code and supercells as its levels, with no dispersion forces. The rev-vdW-DF2 value comes from single points in VASP on r²SCAN's structures and spins, at each charge within 0.5 eV of the lowest in r²SCAN. HSE06's and rev-vdW-DF2's formation energies haven't been checked against measurements. The charge in mid-gap is +1 in r²SCAN, 0 in HSE06, +1 in rev-vdW-DF2. HSE06's value rests on elemental Ru, and a hybrid is poorly suited to a metal with partly filled d bands.", "r²SCAN": {"program": "VASP, shifted towards our DFT code", "charge": 1, "energy_eV": 6.69}, "HSE06": {"program": "our DFT code", "charge": 0, "energy_eV": 6.34, "by_charge_with_fermi_level_at_valence_band_top_eV": {"+2": 2.74, "+1": 3.57, "0": 6.34, "−1": 9.78, "−2": 14.11, "−3": 19.68}}, "rev-vdW-DF2": {"program": "VASP, shifted towards our DFT code", "charge": 1, "energy_eV": 6.73}, "agreement": {"on_the_sign": "they agree", "spread_eV": 0.39, "spread_as_percent_of_the_mean_size": 6}}, "explaining_quantities": {"about": "These are for the first supercell, and the charges that came out stable, except those whose energy is only an estimate. Each functional relaxes from the last one's structure, and stops once it's predicted to gain under 8 meV more (16 in r²SCAN, after its first step), so distances may be a few hundredths of an Å off its own minimum, or still the last one's. One k-point can split bonds that should be equal, by as much as 6% for a soft centre in a narrow gap, and so a splitting of that size doesn't show a real distortion. A guest's move off its site may be false too. Orbitals are Kohn–Sham ones at the supercell's one k-point, which misses the band edges, and count from that functional's own valence-band top with no correction for the cell's charge, so they aren't transition levels. The nearest atoms needn't all be bonded.", "host_band_edges_on_r²SCAN's_structure_with_the_mean_potentials_aligned": {"r²SCAN": {"valence_band_top_eV": 0.0, "conduction_band_bottom_eV": 4.91}, "HSE06": {"valence_band_top_eV": -0.65, "conduction_band_bottom_eV": 4.95}}, "host_static_permittivity_in_r²SCAN_principal_values": [7.8, 7.8, 9.2], "r²SCAN": {"moments_and_shares": "within VASP's atomic spheres", "nearest_atoms_of_the_replaced_atom_Å": {"N": [1.89, 1.89, 1.89, 1.9]}, "by_charge": {"+3": {"nearest_atoms_Å": {"N": [1.87, 1.87, 1.88, 1.9]}, "guest_off_its_site_Å": 0.07, "largest_move_of_a_host_atom_Å": 0.11, "the_cell's_moment_μB": 2, "moment_on_the_guest_μB": 1.14, "highest_filled_orbital": {"eV": -0.31, "percent_on_the_guest": 18}, "lowest_empty_orbital": {"eV": 0.73, "percent_on_the_guest": 64}}, "+2": {"nearest_atoms_Å": {"N": [1.88, 1.92, 1.94, 1.98]}, "guest_off_its_site_Å": 0.13, "largest_move_of_a_host_atom_Å": 0.1, "the_cell's_moment_μB": 1, "moment_on_the_guest_μB": 0.66, "highest_filled_orbital": {"eV": 0.67, "percent_on_the_guest": 66}, "lowest_empty_orbital": {"eV": 1.08, "percent_on_the_guest": 69}}, "+1": {"nearest_atoms_Å": {"N": [1.96, 1.96, 1.96, 2.06]}, "guest_off_its_site_Å": 0.16, "largest_move_of_a_host_atom_Å": 0.11, "the_cell's_moment_μB": 0, "highest_filled_orbital": {"eV": 1.12, "percent_on_the_guest": 72}, "lowest_empty_orbital": {"eV": 2.71, "percent_on_the_guest": 68}}, "0": {"nearest_atoms_Å": {"N": [2.03, 2.04, 2.04, 2.13]}, "guest_off_its_site_Å": 0.24, "largest_move_of_a_host_atom_Å": 0.26, "the_cell's_moment_μB": 1, "moment_on_the_guest_μB": 0.68, "highest_filled_orbital": {"eV": 2.25, "percent_on_the_guest": 67}, "lowest_empty_orbital": {"eV": 3.0, "percent_on_the_guest": 70}}, "-1": {"is_settled": false, "nearest_atoms_Å": {"N": [2.12, 2.13, 2.13, 2.16]}, "guest_off_its_site_Å": 0.24, "largest_move_of_a_host_atom_Å": 0.31, "the_cell's_moment_μB": 2, "moment_on_the_guest_μB": 1.43, "highest_filled_orbital": {"eV": 2.63, "percent_on_the_guest": 69}, "lowest_empty_orbital": {"eV": 3.64, "percent_on_the_guest": 72}}, "-2": {"nearest_atoms_Å": {"N": [2.15, 2.23, 2.23, 2.23]}, "guest_off_its_site_Å": 0.29, "largest_move_of_a_host_atom_Å": 0.53, "the_cell's_moment_μB": 3, "moment_on_the_guest_μB": 2.15, "highest_filled_orbital": {"eV": 2.86, "percent_on_the_guest": 87}, "lowest_empty_orbital": {"eV": 4.43, "percent_on_the_guest": 79}}, "-3": {"nearest_atoms_Å": {"N": [2.06, 2.33, 2.34, 2.34]}, "guest_off_its_site_Å": 0.55, "largest_move_of_a_host_atom_Å": 0.71, "the_cell's_moment_μB": 2, "moment_on_the_guest_μB": 1.45, "highest_filled_orbital": {"eV": 3.3, "percent_on_the_guest": 77}, "lowest_empty_orbital": {"eV": 4.66, "percent_on_the_guest": 80}}}}, "HSE06": {"moments_and_shares": "Hirshfeld's and Voronoi's, in our DFT code", "nearest_atoms_of_the_replaced_atom_Å": {"N": [1.89, 1.89, 1.89, 1.9]}, "by_charge": {"+2": {"nearest_atoms_Å": {"N": [1.86, 1.88, 1.91, 1.96]}, "guest_off_its_site_Å": 0.12, "largest_move_of_a_host_atom_Å": 0.1, "the_cell's_moment_μB": 1, "moment_on_the_guest_μB": 0.66, "highest_filled_orbital": {"eV": 0.42, "percent_on_the_guest": 44}, "lowest_empty_orbital": {"eV": 2.14, "percent_on_the_guest": 56}}, "+1": {"nearest_atoms_Å": {"N": [1.93, 1.93, 1.93, 2.04]}, "guest_off_its_site_Å": 0.15, "largest_move_of_a_host_atom_Å": 0.08, "the_cell's_moment_μB": 0, "highest_filled_orbital": {"eV": 0.85, "percent_on_the_guest": 52}, "lowest_empty_orbital": {"eV": 3.79, "percent_on_the_guest": 47}}, "0": {"nearest_atoms_Å": {"N": [2.01, 2.01, 2.01, 2.1]}, "guest_off_its_site_Å": 0.22, "largest_move_of_a_host_atom_Å": 0.24, "the_cell's_moment_μB": 1, "moment_on_the_guest_μB": 0.67, "highest_filled_orbital": {"eV": 2.19, "percent_on_the_guest": 47}, "lowest_empty_orbital": {"eV": 4.06, "percent_on_the_guest": 50}}, "-1": {"nearest_atoms_Å": {"N": [2.1, 2.1, 2.11, 2.13]}, "guest_off_its_site_Å": 0.23, "largest_move_of_a_host_atom_Å": 0.28, "the_cell's_moment_μB": 2, "moment_on_the_guest_μB": 1.4, "highest_filled_orbital": {"eV": 2.54, "percent_on_the_guest": 49}, "lowest_empty_orbital": {"eV": 4.78, "percent_on_the_guest": 53}}, "-2": {"nearest_atoms_Å": {"N": [2.16, 2.21, 2.21, 2.21]}, "guest_off_its_site_Å": 0.24, "largest_move_of_a_host_atom_Å": 0.49, "the_cell's_moment_μB": 3, "moment_on_the_guest_μB": 2.15, "highest_filled_orbital": {"eV": 2.75, "percent_on_the_guest": 73}, "lowest_empty_orbital": {"eV": 5.65, "percent_on_the_guest": 50}}, "-3": {"nearest_atoms_Å": {"N": [2.05, 2.33, 2.33, 2.33]}, "guest_off_its_site_Å": 0.54, "largest_move_of_a_host_atom_Å": 0.68, "the_cell's_moment_μB": 2, "moment_on_the_guest_μB": 1.45, "highest_filled_orbital": {"eV": 3.44, "percent_on_the_guest": 57}, "lowest_empty_orbital": {"eV": 5.74, "percent_on_the_guest": 49}}}}, "DD-RSH-CAM": {"moments_and_shares": "Hirshfeld's and Voronoi's, in our DFT code", "nearest_atoms_of_the_replaced_atom_Å": {"N": [1.89, 1.89, 1.89, 1.9]}, "by_charge": {"+3": {"nearest_atoms_Å": {"N": [1.84, 1.84, 1.84, 1.86]}, "guest_off_its_site_Å": 0.05, "largest_move_of_a_host_atom_Å": 0.11, "the_cell's_moment_μB": 2, "moment_on_the_guest_μB": 1.27, "highest_filled_orbital": {"eV": -0.39, "percent_on_the_guest": 2}, "lowest_empty_orbital": {"eV": 2.86, "percent_on_the_guest": 52}}, "+2": {"nearest_atoms_Å": {"N": [1.85, 1.87, 1.9, 1.95]}, "guest_off_its_site_Å": 0.11, "largest_move_of_a_host_atom_Å": 0.1, "the_cell's_moment_μB": 1, "moment_on_the_guest_μB": 0.72, "highest_filled_orbital": {"eV": 0.21, "percent_on_the_guest": 38}, "lowest_empty_orbital": {"eV": 3.37, "percent_on_the_guest": 57}}, "+1": {"nearest_atoms_Å": {"N": [1.93, 1.93, 1.93, 2.02]}, "guest_off_its_site_Å": 0.13, "largest_move_of_a_host_atom_Å": 0.07, "the_cell's_moment_μB": 0, "highest_filled_orbital": {"eV": 0.55, "percent_on_the_guest": 45}, "lowest_empty_orbital": {"eV": 4.91, "percent_on_the_guest": 47}}, "0": {"nearest_atoms_Å": {"N": [2.01, 2.01, 2.03, 2.08]}, "guest_off_its_site_Å": 0.18, "largest_move_of_a_host_atom_Å": 0.24, "the_cell's_moment_μB": 1, "moment_on_the_guest_μB": 0.72, "highest_filled_orbital": {"eV": 1.98, "percent_on_the_guest": 43}, "lowest_empty_orbital": {"eV": 5.19, "percent_on_the_guest": 50}}, "-1": {"nearest_atoms_Å": {"N": [2.13, 2.14, 2.14, 2.15]}, "guest_off_its_site_Å": 0.05, "largest_move_of_a_host_atom_Å": 0.29, "the_cell's_moment_μB": 4, "moment_on_the_guest_μB": 3.02, "highest_filled_orbital": {"eV": 1.95, "percent_on_the_guest": 70}, "lowest_empty_orbital": {"eV": 5.78, "percent_on_the_guest": 70}}, "-2": {"nearest_atoms_Å": {"N": [2.2, 2.22, 2.23, 2.23]}, "guest_off_its_site_Å": 0.2, "largest_move_of_a_host_atom_Å": 0.5, "the_cell's_moment_μB": 3, "moment_on_the_guest_μB": 2.3, "highest_filled_orbital": {"eV": 2.67, "percent_on_the_guest": 74}, "lowest_empty_orbital": {"eV": 6.99, "percent_on_the_guest": 41}}}}}, "structure": {"host": {"relaxed_in": "r²SCAN", "relaxed_by": "our DFT code", "cell": {"a": 3.107, "c": 4.979}, "sites": [["Al", "2b", "1/3", "2/3", 0], ["N", "2b", "1/3", "2/3", 0.3816]], "starting_structure": "a measured one from the Crystallography Open Database"}, "defect_in_r²SCAN": {"supercell_vectors_Å": [[7.768, 2.691, -4.979], [-1.554, 8.072, -4.979], [7.768, 2.691, 4.979]], "the_16_nearest_atoms_from_the_guest_by_charge_Å": {"+3": [["N", 0.0, 1.8, -0.52], ["N", 1.56, -0.9, -0.52], ["N", -1.56, -0.91, -0.52], ["N", 0.0, 0.0, 1.9], ["N", 0.0, 0.0, -2.98], ["Al", 0.0, 1.82, -2.53], ["Al", 1.57, -0.91, -2.52], ["Al", -1.57, -0.91, -2.53], ["Al", -1.63, 2.74, 0.1], ["Al", -3.19, 0.04, 0.1], ["Al", 0.0, 1.87, 2.58], ["Al", -1.62, -0.94, 2.58], ["Al", 1.63, 2.74, 0.11], ["Al", 3.19, 0.04, 0.1], ["Al", -1.56, -2.79, 0.1], ["Al", 1.56, -2.79, 0.1]], "+2": [["N", -1.56, -0.94, -0.46], ["N", 0.09, 1.85, -0.49], ["N", 1.65, -0.89, -0.5], ["N", 0.04, 0.0, 1.98], ["N", 0.05, 0.0, -2.91], ["Al", -1.53, -0.91, -2.44], ["Al", 0.05, 1.83, -2.45], ["Al", 1.63, -0.91, -2.45], ["Al", -3.13, 0.04, 0.15], ["Al", -1.55, 2.73, 0.14], ["Al", -1.51, -2.78, 0.15], ["Al", 1.61, -2.74, 0.14], ["Al", -1.55, -0.91, 2.62], ["Al", 0.04, 1.84, 2.61], ["Al", 1.67, 2.74, 0.15], ["Al", 1.64, -0.92, 2.61]], "+1": [["N", -1.65, -0.95, -0.46], ["N", 0.0, 1.9, -0.46], ["N", 1.65, -0.95, -0.46], ["N", 0.0, 0.0, 2.06], ["N", 0.0, 0.0, -2.85], ["Al", -1.59, -0.92, -2.37], ["Al", 0.0, 1.83, -2.37], ["Al", 1.59, -0.92, -2.37], ["Al", -1.59, 2.73, 0.19], ["Al", -1.56, -2.74, 0.19], ["Al", -3.16, 0.02, 0.19], ["Al", 1.6, 2.73, 0.19], ["Al", 1.57, -2.74, 0.19], ["Al", 3.16, 0.02, 0.19], ["Al", -1.56, -0.9, 2.65], ["Al", 0.0, 1.81, 2.65]], "0": [["N", 1.72, -0.99, -0.4], ["N", -1.78, -0.91, -0.39], ["N", -0.1, 2.0, -0.39], ["N", -0.04, 0.03, 2.13], ["N", -0.05, 0.03, -2.75], ["Al", 1.56, -0.9, -2.28], ["Al", -1.66, -0.88, -2.26], ["Al", -0.07, 1.87, -2.26], ["Al", 1.53, -2.71, 0.26], ["Al", 3.12, 0.03, 0.26], ["Al", -1.62, -2.68, 0.25], ["Al", 1.51, 2.75, 0.25], ["Al", 1.5, -0.87, 2.71], ["Al", -3.22, 0.05, 0.25], ["Al", -1.65, 2.76, 0.25], ["Al", -1.61, -0.86, 2.7]], "-1, not settled": [["N", 1.8, -1.04, -0.4], ["N", -0.03, 2.09, -0.4], ["N", -1.83, -1.02, -0.4], ["N", -0.01, 0.01, 2.16], ["N", -0.02, 0.01, -2.73], ["Al", 1.59, -0.92, -2.24], ["Al", -1.62, -0.91, -2.23], ["Al", -0.02, 1.86, -2.23], ["Al", 3.13, 0.01, 0.26], ["Al", 1.56, -2.72, 0.26], ["Al", 1.55, 2.73, 0.25], ["Al", -1.59, -2.71, 0.25], ["Al", -1.6, 2.74, 0.26], ["Al", -3.17, 0.01, 0.26], ["Al", 1.53, -0.89, 2.71], ["Al", -0.02, 1.79, 2.7]], "-2": [["N", 0.0, 0.0, 2.15], ["N", 1.73, -1.0, -0.99], ["N", -1.74, -0.98, -0.99], ["N", -0.02, 2.0, -0.99], ["Al", -1.57, -0.9, 2.23], ["Al", 0.0, 1.81, 2.23], ["Al", 1.57, -0.91, 2.24], ["Al", -1.55, -2.66, -0.29], ["Al", 1.53, 2.67, -0.29], ["Al", 1.55, -2.67, -0.29], ["Al", 3.09, -0.01, -0.29], ["Al", -1.55, 2.69, -0.3], ["Al", -3.1, 0.0, -0.3], ["Al", 1.55, -0.89, -2.82], ["Al", -1.56, -0.89, -2.81], ["Al", -0.01, 1.8, -2.81]], "-3": [["N", 0.0, 0.0, 2.06], ["N", 1.68, -0.97, -1.3], ["N", -1.7, -0.96, -1.29], ["N", -0.02, 1.95, -1.3], ["Al", -0.01, 1.83, 1.94], ["Al", 1.58, -0.92, 1.95], ["Al", -1.59, -0.91, 1.95], ["Al", 1.5, 2.62, -0.55], ["Al", -1.52, -2.61, -0.55], ["Al", 3.03, -0.01, -0.55], ["Al", 1.52, -2.62, -0.55], ["Al", -1.53, 2.65, -0.56], ["Al", -3.06, 0.0, -0.56], ["N", 1.56, 2.72, 1.37], ["N", -1.58, -2.72, 1.37], ["N", 3.15, 0.0, 1.37]]}}}, "notes": {"on all the methods": ["Charges from +3 to −5 were calculated, in a supercell of 64 atoms whose images lie 9.6 Å apart. There, at one mean-value k-point, away from Γ, VASP relaxed 106 defect structures with PBEsol, and then, with r²SCAN, the best at each charge that the defect held. A relaxation stops, often at its first step in the second functional, once it is predicted to gain under 4 meV more in the first or 8 meV in the second (16 after its first step), and that gain is counted. One that runs out of steps may have up to 50 meV left. The size correction (after Kumagai and Oba) uses a static permittivity of 7.8 to 9.2 by axis. Of the structures in PBEsol, 60 began from random distortions, at charges of +3, +2, +1, 0, −1, −2 and −3. Where PBEsol left other forms near the best there, the lowest few were relaxed in r²SCAN too. Last, three in PBEsol began from the best structure of a nearby charge. That stage found no clearly lower state that is counted.", "Only the nearest neighbours are listed, so longer bonds may be left out.", "Every value leaves out spin–orbit coupling, which in r²SCAN hardly changes the host's gap.", "The host was relaxed with its symmetry kept. On a coarser k-mesh that both codes took, VASP's gap with the supercell's PAW files differs from our DFT code's in HSE06 by −0.013 eV (−0.2%), and in DD-RSH-CAM by −0.056 eV (−0.9%). The conduction-band bottom is set by our DFT code's gap, so depths below it from VASP's cells would change by as much against VASP's own.", "DD-RSH-CAM's share of exact exchange comes from the electronic permittivity in r²SCAN, and wasn't made self-consistent. Fitted to the screening in the random-phase approximation on r²SCAN's bands, its inverse range is 1.43 Å⁻¹.", "The search can still miss a lower structure. In 91 settled defects of a random sample, twelve further random starting structures at each charge that they held lowered the least energy at some Fermi level by over 0.1 eV in 11, in r²SCAN's first supercell. The median of those falls was 0.4 eV (17% of the gap), and the largest 1.9 eV. Counting unstable charges too, 27 of 424 states fell by over 0.1 eV. This record's values include no such further random structures.", "To scale any error here, 0.1 eV is 1.8% of this crystal's gap in HSE06. The tests and other runs of ours that the methods' notes cite mostly used earlier builds of the programs."], "on r²SCAN": ["Aligned by the mean electrostatic potential, HSE06's valence-band top lies 0.65 eV below r²SCAN's, and its conduction-band bottom 0.04 eV above r²SCAN's, whose gap is 4.91 eV with the supercell's settings. Unless it is said below, a deep level stays put while those edges move, so its depth changes by that edge's shift.", "With r²SCAN, VASP also relaxed the states that are stable or nearly so in a larger supercell, of 156 atoms whose images lie 12.3 Å apart, and corrected them likewise. That changed their energies by −0.14 eV at +3, −0.05 eV at +2, 0.00 eV at +1, +0.02 eV at 0, −0.02 eV at −1, 0.00 eV at −2 and +0.10 eV at −3. The results include those changes, while the structures and the relaxation that follows a capture are the first cell's. Any other charge takes the change of the nearest one that was repeated. Counting from the valence-band top, the first cell alone gave (+3/+2) at 0.21 eV; (+2/+1) at 1.04 eV; (+1/0) at 2.92 eV; (0/−1) at 3.70 eV; (−1/−2) at 4.39 eV; (−2/−3) at 5.43 eV. A still larger cell might move (−2/−3) by up to as much again, either way.", "At a charge of −1, with two unpaired electrons and 84% of the atoms' spin on one Ru, it has 4 N at 2.12 to 2.16 Å, where Al had 4 N at 1.89 Å. At a charge of −2, with three unpaired electrons and 86% of the atoms' spin on one Ru, it has 4 N at 2.15 to 2.23 Å, where Al had 4 N at 1.89 Å, and lies 0.3 Å off the site. At a charge of 0, with one unpaired electron and 81% of the atoms' spin on one Ru, it has 4 N at 2.03 to 2.13 Å, where Al had 4 N at 1.89 Å. At a charge of +1, it has 4 N at 1.96 to 2.06 Å, where Al had 4 N at 1.89 Å. At a charge of −3, with two unpaired electrons and 85% of the atoms' spin on one Ru, it has 4 N at 2.06 to 2.34 Å, where Al had 4 N at 1.89 Å, and lies 0.6 Å off the site, and one N atom has moved 0.7 Å away from the defect's site.", "At a charge of 0 the defect can capture a hole from the valence-band top, which frees 2.93 eV. The atoms then move, by 1.3 amu^½ Å in mass-weighted distance, and give 0.71 eV to phonons, so the emission peaks at 2.22 eV. Of that relaxation, 0.22 eV is the correction for the cell's size, mostly for the ions' polarisation beyond it. The motion and its forces are only those within the cell. By the forces that set off that motion, the phonons' mean energy is 79 meV, and so the Huang–Rhys factor is 9.1. That makes the band 0.56 eV wide at half its height in the cold, and 0.59 eV at 300 K. The two states' parabolas cross 1.7 eV up, which is the classical barrier to capture without light. Any error in HSE06's gap passes into these energies. Stiff modes rule the phonons' mean energy, so the Huang–Rhys factor is a lower bound. This isn't the light of a transition within Ru's own d or f shells, which wasn't calculated. In our tests of an earlier version of this method in GaN, emission peaks were 0.15 to 0.9 eV too low, or 4 to 26% of its gap.", "Where Ru has a partly filled d or f shell, its levels are less sure, since r²SCAN misplaces such a shell. The spin isn't settled, since in the first supercell, with four unpaired electrons the charge of −1 lies only about 0.06 eV higher than with two. That near the conduction-band bottom, and at so high a charge, (−2/−3) may not lie in the gap at all, given the error of the correction for the cell's size.", "With the Fermi level at the valence-band top, the formation energy is 30.98 eV at a charge of −5. By these runs that charge is never stable, and in a larger cell the defect may not keep it.", "N₂ is taken as no richer than at 1000 K and 1 bar, and all else is at 0 K.", "The size correction reaches 3.3 eV in the first supercell, so the energy at a charge of +3, −3 and −4 is less sure. The level (+3/+2) lies inside r²SCAN's own valence band, and would leave the gap if it moved with that edge to HSE06's. Its structure at a charge of +3 and +2 isn't described here, and may differ by bonds that are broken or made. HSE06 often makes so wide a gap too narrow, by a few tenths of an eV or, in the widest, by over 2 eV, so levels may lie further from one edge or both than is given, and one just inside the true gap may be missed. The edges' error also passes into the formation energies of charged states, and of those with a shallow or localised carrier.", "The chemical potentials rest on energies at 0 K in r²SCAN, by our DFT code, of the elements, the host and any competing phases, each relaxed within its symmetry and searched for lower magnetic states in small cells. Those phases were picked from lists of known and predicted crystals by earlier calculations and learned potentials' estimates, so one may have been missed. Unmeasured cells that seem to be only the host with a little of the guest weren't counted."], "on HSE06": ["Our DFT code then relaxed the perfect cell and eleven of the defect's structures in HSE06, on the same lattice. The perfect cell's atoms hardly moved. The valence-band top and the gap of 5.60 eV are HSE06's by our DFT code for the crystal's own cell, whose atoms were relaxed likewise, but on a k-mesh and with its symmetry kept. That hardly changed the gap.", "At each structure's end our DFT code searched for a lower electronic state, with the net spin free. The atoms were held in that search, so it can miss a state that is lower only once they have moved. For the states that count it found none more than 0.03 eV lower.", "At a charge of −1 the defect was also relaxed from the structure and spin that it has in DD-RSH-CAM, which gave no clearly lower state that it holds tightly.", "With r²SCAN, VASP also relaxed the states that are stable or nearly so in a larger supercell, of 156 atoms whose images lie 12.3 Å apart, and corrected them likewise. That changed their energies by −0.14 eV at +3, −0.05 eV at +2, 0.00 eV at +1, +0.02 eV at 0, −0.02 eV at −1, 0.00 eV at −2 and +0.10 eV at −3. HSE06 wasn't run in that cell, and its energies at those charges are given the same changes. A still larger cell might move a level by up to as much again, either way. Any other charge takes the change of the nearest one that was repeated.", "As the Fermi level rises through the gap, the defect's charge goes from +2 to +1, then 0, then −1, then −2, then −3. (+2/+1) lies 0.83 eV above the valence-band top and 4.77 eV below the conduction-band bottom. (+1/0) lies 2.77 eV above the valence-band top and 2.83 eV below the conduction-band bottom. (0/−1) lies 3.44 eV above the valence-band top and 2.15 eV below the conduction-band bottom. (−1/−2) lies 4.33 eV above the valence-band top and 1.26 eV below the conduction-band bottom. (−2/−3) lies 5.57 eV above the valence-band top and 0.03 eV below the conduction-band bottom.", "Counting from the valence-band top, the study from r²SCAN's energies, in the same gap, has (+3/+2) at 0.31 eV; (+2/+1) at 1.08 eV; (+1/0) at 2.93 eV; (0/−1) at 3.66 eV; (−1/−2) at 4.41 eV; (−2/−3) at 5.53 eV.", "At a charge of −1, with two unpaired electrons and 70% of the atoms' spin on one Ru, it has 4 N at 2.10 to 2.13 Å, where Al had 4 N at 1.89 Å. At a charge of 0, with one unpaired electron and 67% of the atoms' spin on one Ru, it has 4 N at 2.01 to 2.10 Å, where Al had 4 N at 1.89 Å. At a charge of −2, with three unpaired electrons and 72% of the atoms' spin on one Ru, it has 4 N at 2.16 to 2.21 Å, where Al had 4 N at 1.89 Å. At a charge of +1, it has 4 N at 1.93 to 2.04 Å, where Al had 4 N at 1.89 Å. At a charge of −3, with two unpaired electrons and 72% of the atoms' spin on one Ru, it has 4 N at 2.05 to 2.33 Å, where Al had 4 N at 1.89 Å, and lies 0.5 Å off the site.", "The defect's own relaxation in HSE06 gained 0.06 eV at +3, 0.06 eV at +2, 0.04 eV at +1, 0.02 eV at 0, 0.02 eV at −1, 0.02 eV at −2, 0.01 eV at −3, 0.11 eV at −4 and 0.14 eV at −5.", "At a charge of +1 the defect can capture an electron from the conduction-band bottom, which frees 2.83 eV. The atoms then move, by 1.3 amu^½ Å in mass-weighted distance, and give 0.77 eV to phonons, so the emission peaks at 2.06 eV. Of that relaxation, 0.25 eV is the correction for the cell's size, mostly for the ions' polarisation beyond it. The motion and its forces are only those within the cell. By the forces that set off that motion, the phonons' mean energy is 91 meV, and so the Huang–Rhys factor is 8.5. That makes the band 0.62 eV wide at half its height in the cold, and 0.64 eV at 300 K. The two states' parabolas cross 1.4 eV up, which is the classical barrier to capture without light. Any error in HSE06's gap passes into these energies. Stiff modes rule the phonons' mean energy, so the Huang–Rhys factor is a lower bound. This isn't the light of a transition within Ru's own d or f shells, which wasn't calculated. This hybrid's light, as it's calculated here, wasn't checked against measurement.", "Where Ru has a partly filled d or f shell, its levels are less sure, since its starting structures and spins come from semilocal functionals, and a hybrid too can misplace such a shell. That near the conduction-band bottom, and at so high a charge, (−2/−3) may not lie in the gap at all, given the error of the correction for the cell's size.", "HSE06 often makes so wide a gap too narrow, by a few tenths of an eV or, in the widest, by over 2 eV, so levels may lie further from one edge or both than is given, and one just inside the true gap may be missed."], "on DD-RSH-CAM": ["Our DFT code then relaxed the perfect cell and ten of the defect's structures in DD-RSH-CAM, on the same lattice. The perfect cell's atoms hardly moved. The valence-band top and the gap of 6.40 eV are DD-RSH-CAM's by our DFT code for the crystal's own cell, whose atoms were relaxed likewise, but on a k-mesh and with its symmetry kept. That hardly changed the gap. DD-RSH-CAM's share of exact exchange falls from 100% at short range to 24% at long range, which is the inverse of the crystal's electronic permittivity, and is half way between at 0.3 Å.", "At each structure's end our DFT code searched for a lower electronic state, with the net spin free. The atoms were held in that search, so it can miss a state that is lower only once they have moved. For the states that count it found none more than 0.03 eV lower.", "With r²SCAN, VASP also relaxed the states that are stable or nearly so in a larger supercell, of 156 atoms whose images lie 12.3 Å apart, and corrected them likewise. That changed their energies by −0.14 eV at +3, −0.05 eV at +2, 0.00 eV at +1, +0.02 eV at 0, −0.02 eV at −1, 0.00 eV at −2 and +0.10 eV at −3. DD-RSH-CAM wasn't run in that cell, and its energies at those charges are given the same changes. A still larger cell might move a level by up to as much again, either way. Any other charge takes the change of the nearest one that was repeated.", "As the Fermi level rises through the gap, the defect's charge goes from +3 to +2, then +1, then 0, then −1, then −2. (+3/+2) lies 0.41 eV above the valence-band top and 5.98 eV below the conduction-band bottom. (+2/+1) lies 1.25 eV above the valence-band top and 5.15 eV below the conduction-band bottom. (+1/0) lies 3.23 eV above the valence-band top and 3.17 eV below the conduction-band bottom. (0/−1) lies 3.70 eV above the valence-band top and 2.70 eV below the conduction-band bottom. (−1/−2) lies 5.00 eV above the valence-band top and 1.39 eV below the conduction-band bottom.", "Counting from the valence-band top, the study from r²SCAN's energies, in HSE06's gap of 5.6 eV, has (+3/+2) at 0.31 eV; (+2/+1) at 1.08 eV; (+1/0) at 2.93 eV; (0/−1) at 3.66 eV; (−1/−2) at 4.41 eV; (−2/−3) at 5.53 eV. That puts (+3/+2) 5.29 eV, (+2/+1) 4.51 eV, (+1/0) 2.66 eV, (0/−1) 1.94 eV, (−1/−2) 1.19 eV and (−2/−3) 0.07 eV below HSE06's conduction-band bottom.", "At a charge of −1, with four unpaired electrons and 76% of the atoms' spin on one Ru, it has 4 N at 2.14 Å, where Al had 4 N at 1.89 Å. At a charge of 0, with one unpaired electron and 71% of the atoms' spin on one Ru, it has 4 N at 2.01 to 2.08 Å, where Al had 4 N at 1.89 Å. At a charge of −2, with three unpaired electrons and 77% of the atoms' spin on one Ru, it has 4 N at 2.20 to 2.23 Å, where Al had 4 N at 1.89 Å. At a charge of +1, it has 4 N at 1.93 to 2.02 Å, where Al had 4 N at 1.89 Å. At a charge of +2, with one unpaired electron and 71% of the atoms' spin on one Ru, it has 4 N at 1.85 to 1.95 Å, where Al had 4 N at 1.89 Å.", "The defect's own relaxation in DD-RSH-CAM gained 0.10 eV at +3, 0.09 eV at +2, 0.06 eV at +1, 0.04 eV at 0, 0.02 eV at −1, 0.04 eV at −2, 0.04 eV at −3, 0.21 eV at −4 and 0.31 eV at −5.", "At a charge of 0 the defect can capture a hole from the valence-band top, which frees 3.23 eV. The atoms then move, by 1.2 amu^½ Å in mass-weighted distance, and give 0.80 eV to phonons, so the emission peaks at 2.43 eV. Of that relaxation, 0.23 eV is the correction for the cell's size, mostly for the ions' polarisation beyond it. The motion and its forces are only those within the cell. By the forces that set off that motion, the phonons' mean energy is 83 meV, and so the Huang–Rhys factor is 9.6. That makes the band 0.61 eV wide at half its height in the cold, and 0.63 eV at 300 K. The two states' parabolas cross 1.8 eV up, which is the classical barrier to capture without light. Any error in DD-RSH-CAM's gap passes into these energies. Stiff modes rule the phonons' mean energy, so the Huang–Rhys factor is a lower bound. This isn't the light of a transition within Ru's own d or f shells, which wasn't calculated. This hybrid's light, as it's calculated here, wasn't checked against measurement.", "Where Ru has a partly filled d or f shell, its levels are less sure, since its starting structures and spins come from semilocal functionals, and a hybrid too can misplace such a shell."]}, "run_times": ["HSE06 single point, with a search for lower states, in our DFT code (64 atoms): 76 s on 8 vCPUs (AMD EPYC).", "HSE06 relaxation, with a search for lower states, in our DFT code, 11 runs (64 atoms): 37 to 1,188 s each on 8 vCPUs (AMD EPYC, Intel Xeon).", "HSE06 band edges of the host in our DFT code, 2 runs (4 atoms): 5 to 7 s each on 16 vCPUs (AMD EPYC, Intel Xeon).", "HSE06 relaxation of the host's own cell in our DFT code (4 atoms): 16 s on 8 vCPUs (Intel Xeon).", "DD-RSH-CAM single point, with a search for lower states, in our DFT code (64 atoms): 127 s on 8 vCPUs (AMD EPYC).", "DD-RSH-CAM relaxation, with a search for lower states, in our DFT code, 11 runs (64 atoms): 60 to 1,903 s each on 8 vCPUs (AMD EPYC, Intel Xeon).", "DD-RSH-CAM band edges of the host in our DFT code (4 atoms): 6 s on 16 vCPUs (AMD EPYC).", "DD-RSH-CAM relaxation of the host's own cell in our DFT code (4 atoms): 20 s on 8 vCPUs (Intel Xeon).", "HSE06 relaxation, with a search for lower states, in our DFT code (64 atoms): 25 s on one H200.", "HSE06 single point, with a search for lower states, in our DFT code (64 atoms): 14 s on one H200.", "DD-RSH-CAM single point, with a search for lower states, in our DFT code (64 atoms): 12 s on one H200.", "HSE06 single point of a reference in our DFT code, 2 runs (1 to 2 atoms): 12 to 31 s each on 8 vCPUs (AMD EPYC).", "r²SCAN single point, with a search for lower states, in our DFT code, 8 runs (64 atoms): 32 to 136 s each on 8 vCPUs (AMD EPYC, Intel Xeon).", "r²SCAN single point of a reference in our DFT code, 2 runs (1 to 2 atoms): 3 to 7 s each on 8 vCPUs (AMD EPYC).", "G₀W₀ of the host in our DFT code (4 atoms): 4 s on 16 vCPUs (AMD EPYC).", "G₀W₀ of a doped supercell in our DFT code (64 atoms): 14 s on 16 vCPUs (AMD EPYC)."]}